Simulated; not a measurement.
{"formula": "MnIrAsO6", "space_group": "P-31c", "property": "relaxed structure and formation energy", "method": {"name": "r²SCAN+U (U = 1.7 eV on Mn)", "program": "The DFT code, and the DFT code for spin–orbit coupling, in r²SCAN's locally collinear form", "known_error": "On oxides and halides with a U in our tests, it missed measured formation enthalpies by 0.03 eV per atom and volumes by 1% on average. Its competing phases and elements may have used any of our builds. Put on one zero, their energies agreed within 0.13 meV per atom in nine of ten, but about one magnetic run in fifty ended in another state."}, "notes": ["A learned potential took the relaxation's first steps, and DFT finished it. No distortion of lower symmetry was looked for, except any that an order of spins or orbitals brings, so the crystal may be unstable against one.", "The hull is built from a list of measured and predicted phases of these elements, in the same method. Most of those were relaxed by a learned potential and then loosely by DFT, which in a few left the potential's cell as it was.", "The energies of the metals with a U, and of O₂, F₂ and Cl₂, each have a shift that is fitted to measured formation enthalpies.", "The states at the Fermi level are averaged over about 0.1 eV.", "Our list of phases has no other structure of this formula, so none was compared.", "The magnetic orders were compared without spin–orbit coupling, which is strong on Ir, and can change which is lowest.", "r²SCAN+U can choose the wrong magnetic order, or give one to a crystal that really has none."], "caution": "Some of these results are doubtful; see the notes after them.", "values": {"formation_energy_eV_per_atom": -1.399, "energy_above_hull_meV_per_atom": 78, "band_gap_eV": 0.0, "states_at_fermi_level_per_eV_per_atom": 0.17, "unenhanced_sommerfeld_coefficient_mJ_per_K2_per_mol_of_atoms": 0.4, "density_g_per_cm3": 7.19, "volume_Å3_per_atom": 10.73, "magnetic_order": "ferrimagnetic", "kind_of_order_is_decided_in_this_method": true, "net_moment_μB_per_formula_unit": 3.0, "formation_energy_with_spin_orbit_eV_per_atom": -1.408, "band_gap_with_spin_orbit_eV": 0.0, "states_at_fermi_level_with_spin_orbit_per_eV_per_atom": 0.19, "dimensions_of_bonding": 3, "is_polar": false, "nearest_neighbours_Å": {"As–O": 1.85, "Ir–O": 1.96, "Mn–O": 2.16}, "neighbours": {"Mn": "6 O at 2.16 Å [MnO₆ octahedron]", "Ir": "6 O at 1.96 Å [IrO₆ octahedron, angles 79 to 95°]", "As": "6 O at 1.85 Å [AsO₆ octahedron, angles 84 to 93°]", "O": "1 As at 1.85 Å, 1 Ir at 1.96 Å and 1 Mn at 2.16 Å"}, "shortest_distances_of_other_pairs_Å": {"Mn–Ir": 3.65}, "lowest_mixture_of_other_formulas": [{"formula": "MnAsO4", "space_group": "P2_1/c", "share_of_atoms": 0.667, "formation_energy_eV_per_atom": -1.692, "structure_is_from": "the Materials Project"}, {"formula": "IrO2", "space_group": "P4_2/mnm", "share_of_atoms": 0.333, "formation_energy_eV_per_atom": -1.048, "structure_is_from": "the Materials Project"}], "energy_above_that_mixture_meV_per_atom": 78}, "structure": {"cell": {"a": 4.996, "c": 8.939}, "sites": [["Mn", "2b", 0, 0, 0], ["Ir", "2c", "1/3", "2/3", 0.25], ["As", "2d", "2/3", "1/3", 0.25], ["O", "12i", 0.0168, 0.3658, 0.636]], "relaxed_in": "r²SCAN+U (U = 1.7 eV on Mn)", "before_relaxation": {"source": "a calculated one from the Alexandria database", "space_group": "P-31c", "cell": {"a": 5.072, "c": 9.161}, "sites": [["Mn", "2b", 0, 0, 0], ["Ir", "2c", "1/3", "2/3", 0.25], ["As", "2d", "2/3", "1/3", 0.25], ["O", "12i", 0.0142, 0.3654, 0.637]]}}, "notes_on_the_results": {"notes": ["The values with spin–orbit coupling rest on a further run, with no atom moved and the spins started along c. All the others leave it out. The states vary steeply with energy near the Fermi level, so their average can be far from the density at that level itself.", "Through its 6 O, Mn shares corners with 6 Ir and 6 As. Through its 6 O, Ir shares edges with 3 As, and corners with 6 Mn. Through its 6 O, As shares edges with 3 Ir, and corners with 6 Mn.", "The formation energy is relative to Mn's fitted energy, fcc Ir, black As (not its usual form) and O₂'s fitted energy.", "Occupations of the d shells' natural orbitals, out of 1 for each spin, with U = 1.7 eV on Mn: Mn, majority 0.99 × 3, 0.93 × 2 and minority 0.10 × 2, 0.03, 0.02 × 2.", "The electrons with a U may settle in several states, and this is the lowest that a search found in this cell.", "It has no gap, as the valence and conduction bands overlap, by at least 0.26 eV.", "With spin–orbit coupling it has no gap, as the valence and conduction bands, of both spins together, overlap by at least 0.12 eV. Without it there is none, as they overlap by at least 0.26 eV. The two overlaps come from different k-points, so a change in them needn't all be the coupling's.", "The crystal comes out as a metal with its U, which suits insulators: a U favours moments, and an order of charges or orbitals that would open a gap can be missed.", "That build's U acts on slightly different orbitals, and its runs started from the ground state's moments, but not from its filling of the orbitals. Of the runs with and without the coupling, the DFT code warned, as it usually does for a metal with a U, that a state with another order of spins, orbitals or charges may be lower and have a gap.", "With spin–orbit coupling, Ir's spin density can point many ways within each atom, and r²SCAN has no unique form for that. The run with it takes the locally collinear form, which follows the spin's direction at each point. The gap and Ir's spin can depend strongly on that choice, and on the code. The projected form, which is the DFT code's default and takes only the spin along one axis, tends to give narrower gaps, and the multicollinear form wider ones. None is known to be the most accurate. We haven't tested this form's energies or densities of states against another code."]}, "run_times": {"relaxation_and_ground_state": ["The learned potential PET-OMat, first guess at the structure, which DFT may not use (18 atoms): 10 s on 4 vCPUs (AMD EPYC).", "r²SCAN+U single point, 4 runs (18 atoms, 48 k-points, spin-polarised): from 10 s (light settings) to 14 s on 4 vCPUs (AMD EPYC), summing to 46 s.", "r²SCAN+U single point, 14 runs (spin-polarised): from 8 s (18 atoms, 196 k-points, light settings) to 2.9 min (72 atoms, 112 k-points) on 16 vCPUs (AMD EPYC), summing to 7.8 min.", "r²SCAN+U search for the lowest filling of the orbitals, 2 runs (18 atoms, 18 k-points, spin-polarised, light settings): 12 to 40 s each on 4 vCPUs (AMD EPYC).", "r²SCAN+U relaxation (18 atoms, 256 k-points, spin-polarised, 6 steps): 94 s on 16 vCPUs (AMD EPYC).", "r²SCAN+U relaxation, 4 runs (spin-polarised): from 31 s (18 atoms, 144 k-points, 7 steps) to 2.5 min (72 atoms, 60 k-points, 7 steps) on 16 vCPUs (AMD EPYC), summing to 5.2 min.", "r²SCAN+U single point with band energies, 5 runs (18 atoms, 600 k-points, spin-polarised): from 19 s (bands at 37 k-points) to 44 s (bands at 475 k-points) on 16 vCPUs (AMD EPYC), summing to 2.3 min.", "r²SCAN+U single point with band energies (18 atoms, 144 k-points, bands at 18 k-points, with the density of states on a finer mesh, spin-polarised): 5.0 min on 4 vCPUs (Intel Xeon).", "r²SCAN+U+SOC single point with band energies (18 atoms, 144 k-points, bands at 18 k-points, with a search for the band edges over many further k-points, with the density of states on a finer mesh): 26 min on 4 vCPUs (Intel Xeon).", "Together these used 6.7 vCPU-hours."]}}